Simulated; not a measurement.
{"formula": "Na2CrNpSe4", "space_group": "P2/m", "property": "band gap", "method": {"name": "HSE06, without phonons or spin–orbit coupling", "program": "dft", "known_error": "We have no test on such magnets, and in our tests on four magnetic dioxides of actinides HSE06 missed the measured gap by 0.3 eV on average."}, "notes": ["The least direct gap is taken within one spin.", "HSE06 can open a false gap in a magnetic chalcogenide, pnictide or intermetallic compound of V, Cr, Fe, Co or Ni that is really a metal, or make a real gap far too wide: in one of our tests three times the measured one.", "HSE06 with spin–orbit coupling isn't set up here for magnets.", "Spin–orbit coupling, which is left out, splits a partly filled f shell, and may change this gap markedly.", "Coordinates of k are in the reciprocal axes of the conventional cell.", "The remaining notes are on the crystal's structure and ground state.", "A partly filled 5f shell has several states in r²SCAN, and a calculation can end in one that is up to 0.1 eV per atom above the lowest, with another gap and another ranking of the magnetic orders.", "The ground state's moments on neptunium are the spins alone, without the orbital moments that spin–orbit coupling brings. The real moments on neptunium, and their order, may be quite different, or they may vanish.", "r²SCAN puts the filled 5f levels of neptunium too high and the empty ones too low, which can close a gap, and then makes its magnetic order unreliable.", "Without a U, r²SCAN can turn an insulating sulfide or selenide with moments into a metal, as r²SCAN did GaV₄S₈ in our tests, though most such metals had no gap in HSE06 either.", "r²SCAN can give a metal moments that are too large, or that the real one lacks, and can choose the wrong order."], "structure": {"cell": {"a": 6.825, "b": 4.025, "c": 7.343, "beta": 108.47}, "sites": [["Na", "1a", 0, 0, 0], ["Na", "1e", 0.5, 0.5, 0], ["Cr", "1f", 0, 0.5, 0.5], ["Np", "1g", 0.5, 0, 0.5], ["Se", "2m", 0.2147, 0, 0.7145], ["Se", "2n", 0.2361, 0.5, 0.2686]], "relaxed_in": "r²SCAN", "starting_structure": "a calculated one from the Alexandria database"}, "values": {"band_gap_eV": 0.5, "gap_type": "indirect", "valence_top_at": "Γ", "conduction_bottom_at": "zone-boundary point k = (0.5, 0, −0.5)", "least_direct_gap_eV": 0.63, "least_direct_gap_at": "zone-boundary point k = (0.5, 0, −0.5)", "band_gap_with_spin_orbit_eV": null}, "ground_state": {"method": "r²SCAN", "program": "dft", "energy_above_hull_meV_per_atom": 71, "band_gap_eV": 0.0, "band_gap_with_spin_orbit_eV": 0.0, "magnetic_order": "ferromagnetic"}, "notes_on_the_results": {"notes": ["Both edges belong to the majority spin."]}, "run_times": {"this_property": ["HSE06 single point with band energies, 3 runs (8 atoms, 80 k-points, spin-polarised): from 7.8 min (bands at 12 k-points) to 19 min (bands at 5 k-points) on 16 vCPUs (Intel Xeon), summing to 43 min.", "PBEsol+U single point, 6 runs (8 atoms, 12 k-points, spin-polarised): 9 to 32 s each on 4 vCPUs (Intel Xeon), summing to 1.9 min.", "PBEsol+U search for the lowest filling of the orbitals (8 atoms, 12 k-points, spin-polarised, light settings): 89 s on 4 vCPUs (Intel Xeon).", "Together these used 12 vCPU-hours."]}}